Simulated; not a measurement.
{"formula": "Fe3Co", "space_group": "P4/nmm", "property": "magnetocrystalline anisotropy and orbital moments", "method": {"name": "r²SCAN with spin–orbit coupling, in the projected form, by second variation, summed by tetrahedra", "program": "dft", "known_error": "On 20 ferromagnetic metals in our tests, given their measured structures and orders, it had the measured easy direction for 16 and the anisotropy constant within a factor of two for 10, but another order can reverse its sign. r²SCAN has no unique form for spins that can tilt. On 60 random magnets with small cells, in the DFT code but with smearing, older PAW data and coarser k-meshes, the spin–orbit part in its multicollinear form, which we trust less, differed from the projected form's by a median of 21%, and had the other sign for 6. In the projected form, second variation came within 10% of self-consistent runs for 56 of the 58 of those that had both."}, "notes": ["The anisotropy is for 0 K, and includes the dipolar energy. We haven't tested the orbital moments against measurements.", "An element's sites are numbered as they come in the structure.", "The remaining notes are on the crystal's structure and ground state.", "r²SCAN can give a metal moments that are too large, or that the real one lacks, and can choose the wrong order."], "caution": "Some of these results are doubtful; see the notes after them.", "structure": {"origin_choice": 2, "cell": {"a": 2.831, "c": 11.488}, "sites": [["Fe", "2c", 0.25, 0.25, 0.0622], ["Fe", "2c", 0.25, 0.25, 0.5653], ["Fe", "2c", 0.25, 0.25, 0.81], ["Co", "2c", 0.25, 0.25, 0.3133]], "relaxed_in": "r²SCAN", "starting_structure": "a calculated one from the Alexandria database"}, "values": {"anisotropy_constant_MJ_per_m3": -0.0066, "anisotropy_energy_meV_per_magnetic_atom": -0.0005, "easy_plane_at_right_angles_to": "c", "direction_is_clear_of_the_k_point_error": false, "spin_magnetisation_T": 2.51, "orbital_moments_μB": {"spins along c": {"Fe1": 0.05, "Fe2": 0.052, "Fe3": 0.049, "Co": 0.066}, "spins along a": {"Fe1": 0.048, "Fe2": 0.051, "Fe3": 0.049, "Co": 0.067}}}, "measured": ["Measured on Fe3Co (phase not stated): saturation magnetisation 2.504 T (298 K)."], "ground_state": {"method": "r²SCAN", "program": "dft", "energy_above_hull_meV_per_atom": 0, "magnetic_order": "ferromagnetic"}, "notes_on_the_results": {"notes": ["Spin–orbit coupling is added to the collinear state by second variation. In r²SCAN the spin moments within atomic spheres are Fe1 2.75, Fe2 2.93, Fe3 2.91, Co 1.92 μB. The magnetic atoms are taken to be those of Fe1, Fe2, Fe3 and Co.", "The spins come out lying in the plane at right angles to c. Along c they cost 0.0005 meV per magnetic atom more, so K = −0.0066 MJ/m³, to within about 0.0259 from the k-points and how they are summed. K is too near its error, so which direction is easier isn't settled.", "In meV per magnetic atom, the energy along a less that along c is made of −0.0006 from spin–orbit coupling in second variation with smearing, +0.0007 from removing the smearing and −0.0007 from the dipolar fields between the atoms (without a sample's shape). Half the change in each element's spin–orbit energy is Fe +0.0037, Co −0.0045. That splits what two elements cause together equally between them, and would add up to the first part if second order were exact. The shares leave out what removing the smearing adds, so they are at best a rough guide to which element causes the anisotropy.", "Orbital moments are means over a site's atoms, projected on orthogonalised (Löwdin) atomic orbitals, in second variation, and positive where parallel to the atom's spin.", "The anisotropy field 2|K|/M would be 0.0066 T, but no field, magnetic hardness or energy product is given as a value, since K's sign isn't settled.", "The elements' parts nearly cancel, so second variation may be far off a self-consistent result.", "The dipolar part is summed over the spin density of the run without spin–orbit coupling. It leaves out each atom's field on itself, taking an atom to be all the points that lie nearest to it. With touching spheres as the atoms, it would be −0.0006 meV per magnetic atom, in place of −0.0007.", "In its projected form, r²SCAN sees the spin density only along the direction that is being tested, so a tilt of the spins away from that direction has no exchange field.", "The finest k-mesh has 3,200 points. The directions' energies are summed on it by tetrahedra, which have no smearing but converge more slowly with the k-mesh. The density, the spin and orbital moments and the elements' shares have a Gaussian smearing of 0.1 eV. The PAW data and the cutoff, of 561 eV, are the defaults of the DFT code."]}, "run_times": {"this_property": ["r²SCAN single point (8 atoms, 400 k-points, spin-polarised): 12 s on 4 vCPUs (Intel Xeon).", "NumPy and SciPy, dipolar sum over the spin density: 2 s on 4 vCPUs (Intel Xeon).", "r²SCAN single point with force-theorem magnetic anisotropy, continued from the converged state (8 atoms, 400 k-points, 3,200-point k-mesh for the non-self-consistent bands, spin-polarised): 2.2 min on 4 vCPUs (Intel Xeon).", "Together these used 9.7 vCPU-minutes."]}}